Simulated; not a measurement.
{"formula": "ScIr3B", "space_group": "Pm-3m", "property": "phonon-limited electrical resistivity", "method": {"name": "Harmonic phonons and their coupling to the electrons by linear response in r²SCAN, without spin–orbit coupling, and then the Boltzmann equation, whose result our own script scales to the converged plasma energy", "program": "dft", "known_error": "In our tests it gave 0.35 to 1.6 times the measured resistivities of 37 compounds, and typically 0.85 times."}, "notes": ["The mesh of phonons stands for a supercell 12 Å wide. The electrons' smearing of 0.4 eV, with which the phonons were calculated, can hide a weak charge-density wave. For the sums over the Fermi surface, the phonons and their coupling were interpolated onto a much denser mesh.", "The wire is a square one along an edge of the cubic cell, whose walls scatter every electron diffusely. Wires in other directions may differ: in our two tests on cubic metals, they gave up to 7% more in NiAl, and about twice as much in ReO₃.", "Spin–orbit coupling is left out, which may matter with Ir.", "In our tests on 20 superconductors, λ in r²SCAN was typically 1.5 times the value inferred from experiment."], "caution": "Some of these results are doubtful; see the notes after them.", "values": {"resistivity_300K_microohm_cm": 28, "resistivity_rise_300K_percent_per_K": 0.35, "resistivity_77K_microohm_cm": 5.4, "resistivity_of_8nm_wire_along_best_of_three_axes_300K_microohm_cm": 47, "current_weighted_mean_free_path_300K_nm": 5.3, "drude_lifetime_300K_fs": 11, "electronic_thermal_conductivity_by_wiedemann_franz_300K_W_per_m_K": 26, "plasma_energy_eV": 4.1, "root_mean_square_fermi_speed_1e6_m_per_s": 0.46, "states_of_both_spins_at_fermi_level_per_eV_per_atom": 0.41, "electron_phonon_coupling_lambda": 0.38, "transport_electron_phonon_coupling": 0.4, "phonon_energy_below_which_half_of_the_transport_coupling_lies_meV": 12, "phonon_energy_below_which_half_of_the_resistivity_at_77K_lies_meV": 11}, "structure": {"cell": {"a": 4.117}, "sites": [["Sc", "1a", 0, 0, 0], ["Ir", "3c", 0, 0.5, 0.5], ["B", "1b", 0.5, 0.5, 0.5]], "relaxed_in": "r²SCAN", "starting_structure": "a calculated one from the Materials Project"}, "ground_state": {"method": "r²SCAN", "program": "dft", "energy_above_hull_meV_per_atom": 92, "magnetic_order": "none"}, "notes_on_the_results": {"notes": ["In μΩ cm, the resistivity is 1207 times the transport coupling, λ_tr, over the square of the plasma energy in eV, times 0.97 for how fully 300 K excites the phonons, and times 0.98 for the rest: the current favours the states that scatter least, and the bands change within kT of the Fermi level. The rise with temperature and the value at 77 K are by Ziman's formula, which at 77 K lay 10 to 80% above the full Boltzmann equation in our tests.", "The mean free path isn't scaled to the converged plasma energy, and its convergence with the mesh for the Fermi surface wasn't checked. With an eighth of the points on the mesh for the Fermi surface, the resistivity comes out 1% lower, and the wire's differs by 1%. The full mesh's density of states is within 3% of the converged one. The phonons' own mesh wasn't refined. The phonons were calculated directly at none of the wavevectors that would double the primitive cell, so an instability there could be missed."]}, "run_times": {"this_property": ["r²SCAN single point, 2 runs (5 atoms): 3 s (128 k-points) and 9 s (1,372 k-points) on 4 vCPUs (Intel Xeon).", "r²SCAN relaxation (5 atoms, 9×9×9 k-mesh, 2 steps): 6 s on 4 vCPUs (AMD EPYC).", "r²SCAN DFPT electron–phonon coupling with its ground state, Boltzmann resistivity and Eliashberg equations (5 atoms, 9×9×9 k-mesh, 3×3×3 q-mesh, 24×24×24 fine k- and q-mesh): 4.7 min on 16 vCPUs (Intel Xeon).", "Together these used 76 vCPU-minutes."]}}